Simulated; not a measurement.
{"material": "amorphous Si₈₇La₁₃ oxynitride with 27% N", "family": "silicate, aluminate and oxynitride glasses", "design": {"Al": 0, "Mg": 0, "Sr": 0, "La": 13, "Y": 0, "Sc": 0, "Ta": 0, "Ti": 0, "nitrogen": 27}, "nominal_atomic_percent": {"Si": 32.16, "La": 4.81, "O": 46.01, "N": 17.02}, "method": "A learned potential (a NEP fitted to r²SCAN) cooled 16 melts of about 401 atoms from 4151 K at 7 K/ps in LAMMPS. Anions were kept from pairing in the melts, and any percentage of N in the name is of the anions. The densities and neighbours are the potential's, at 300 K, over the 16 that stayed amorphous. The mean coordination counts the anions around a cation, which lie within 3.2 Å of La and 2.1 Å of Si, or 0.1 Å more for nitrogen. The neighbours are counted in the same way. The rest are means over small cells, which the potential quenched faster. r²SCAN in the DFT code relaxed the atoms without spin, in a cell whose volume the potential had set, and HSE06 was run on the result. A gap lies between a cell's highest filled and lowest empty levels at Γ, so tail and defect states count. The formation energy is from the elements' crystals and O₂ and N₂ molecules, with no correction. The quench is many orders of magnitude faster than any real melt's, and the glass has no hydrogen or pores, so a deposited film may be denser or lighter. This composition may crystallise, unmix or lose nitrogen when it is really melted.", "check_against_measurements": {"summary": "This method's density was compared with 56 measurements on bulk silicate, aluminate and oxynitride glasses, of which 23 were new after the potential's last refit. It was 4% low on average and 11% low at worst, in the only glass with Ta, and a change between two glasses was off by 3.7% (root mean square). Only one glass had Ti, and every one with nitrogen also had Mg, Sr, Sc, Y or La. The number density is the same quantity over the known mean mass, so it has the same errors. No deposited film was compared, and nor was any gap, formation energy or coordination number.", "properties": {"density": {"bar": "met", "least_change_taken_as_resolved": "8%"}, "number density": {"bar": "met", "least_change_taken_as_resolved": "8%"}}}, "density_g_per_cm3": {"mean": 3.104, "standard_error": 0.014}, "atoms_per_nm3": {"mean": 73.452, "standard_error": 0.306}, "mean_coordination": {"mean": 4.362, "standard_error": 0.008}, "formation_energy_ev_per_atom": {"mean": -2.431, "standard_error": 0.008}, "r2scan_gap_ev": {"mean": 3.609, "standard_error": 0.157}, "hse06_gap_ev": {"mean": 4.871, "standard_error": 0.112}, "each_glass_density_g_per_cm3": [3.194, 3.083, 3.089, 3.185, 3.148, 3.109, 3.009, 2.999, 3.103, 3.062, 3.18, 3.081, 3.097, 3.138, 3.102, 3.087], "neighbours": {"La": {"O": {"number": 5.062, "distance_angstrom": 2.603}, "N": {"number": 1.692, "distance_angstrom": 2.675}}, "Si": {"O": {"number": 2.596, "distance_angstrom": 1.64}, "N": {"number": 1.409, "distance_angstrom": 1.727}}}, "small_cells": {"asked": 6, "relaxed": 6, "with_hse06": 6, "whose_relaxation_ended_early": 0, "with_crystalline_order": 0}, "run_times": ["a learned potential's quench at 7 K/ps in LAMMPS, 4 melts to a run, 4 runs (398 to 403 atoms): 5,073 to 5,853 s each on 4 vCPUs (AMD EPYC).", "a learned potential's quench of 6 small cells in LAMMPS (81 atoms): 207 s on 4 vCPUs (AMD EPYC).", "r²SCAN relaxation, 6 runs (79 to 81 atoms): 20 to 80 s each on 16 vCPUs (AMD EPYC, Intel Xeon).", "r²SCAN single point, 6 runs (79 to 81 atoms): 5 to 21 s each on 16 vCPUs (AMD EPYC, Intel Xeon).", "HSE06 single point, 6 runs (79 to 81 atoms): 12 to 60 s each on 16 vCPUs (AMD EPYC, Intel Xeon)."]}